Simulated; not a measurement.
{"molecule": "LaH(tBu)2", "what": "The cross section and rate for the ionisation of bis(tert-butyl)hydridolanthanum by electrons, with its polarisability, in the gas", "formula": "C8H19La", "ligands": {"tBu": "tert-butyl"}, "about": "Each species is calculated as one molecule in vacuum, in its lowest form found. Molecules are chosen to fill series, and some have never been made.", "note": "LaH(tBu)2 has 2 further La–C contacts at a bonding distance (2.88, 2.90 Å) and 2 further La–H contacts at a bonding distance (2.54, 2.55 Å).", "series": ["The ions of MH(tBu)2, in the gas", "The ions of LaHX2, in the gas"], "method": {"structure": "The lowest form found of the neutral, a singlet, from starts that the learned potential OrbMol-v2 proposed. It was relaxed in ωB97X-D3(BJ), in PySCF.", "cross_section": "The binary-encounter-Bethe (BEB) model of Kim and Rudd (Phys. Rev. A 50, 3954), a formula with no fitted constant, on the binding and kinetic energies of Hartree–Fock orbitals from PySCF 2.15.1. Those are in def2-TZVP. The level with the largest share (74%) of the orbital that ωB97X-D3(BJ)'s ion lacks is moved to ωB97M-V's vertical ionisation energy, as is any that lies above that, and the others keep Hartree–Fock's energies, which are often too deep. The rates depend strongly on those levels, so they're rougher than the peak. It's the total over all the ions that a collision gives, but leaves out excitation followed by autoionisation. Orbitals of like energies are listed together. Atoms beyond Ne have that basis uncontracted, and SBKJC core potentials, after Huo and Kim (Chem. Phys. Lett. 319, 576). Ionisation from those cores is left out.", "on_G₀W₀'s_levels": "The same sum, on ωB97X-D3(BJ)'s orbitals in that basis, with their binding energies from PySCF's G₀W₀ (density-fitted, by analytic continuation), and with no level moved. Each estimates a band of the photoelectron spectrum, without spin–orbit coupling, though beyond about 20 eV a real band often breaks up into satellites. Levels that DFT puts deeper than 40 eV only keep DFT's energies, and are marked so. A level's make-up is Löwdin's, in the free atoms' orbitals.", "dipole_and_polarisability": "ωB97M-V without its VV10 term, in PySCF, with all electrons in x2c-TZVPPall and diffuse functions. The polarisability is the electronic part alone, from the dipole in small static fields."}, "checks_against_measurements": ["On 1 measured peak cross section of a transition metal's compound, BEB on Hartree–Fock's levels is off by 0.30 Å² (2.0%), but that is too few to judge. BEB on G₀W₀'s levels is off by 9.7%.", "The rates, and the cross sections away from the peak, aren't checked.", "On 23 measured first photoelectron bands of transition metals' compounds (mostly closed shells), G₀W₀ is off by a mean of 0.25 eV (2.6%) and at most 0.7 eV, which passes the limit of 5% that was set beforehand. Their deeper levels aren't checked.", "On 16 measured polarisabilities (of hydrides, halides, three metallocenes and OsO4), ωB97M-V is off by a mean of 0.31 Å³ (3.6%), which passes the limit of 6% that was set beforehand, as do its trends. It had no case like this one, so this counts as unchecked."], "vertical_ionisation_energy_eV": {"ωB97M-V": 7.02, "PBE0-D3(BJ)": 6.73, "r²SCAN-D4": 6.56, "B2GP-PLYP-D3(BJ)": 6.95}, "Hartree–Fock_orbitals_[binding_eV,kinetic_eV,electrons]": [[7.7, 31.9, 2, "moved to the ionisation energy"], [8.0, 31.0, 2], [8.8, 13.5, 2], [12.6, 34.2, 6], [12.8, 34.0, 2], [14.0, 28.0, 4], [14.4, 26.5, 4], [14.8, 26.2, 4], [16.1, 25.5, 6], [16.4, 24.5, 6], [19.8, 34.7, 4], [25.2, 34.3, 8], [26.9, 27.0, 4], [27.5, 24.1, 2], [29.5, 31.0, 4], [47.9, 16.9, 2], [305.1, 435.9, 16]], "BEB_cross_section_Å²": {"8 eV": 0.306, "10 eV": 1.72, "12 eV": 3.22, "15 eV": 5.88, "20 eV": 11.9, "30 eV": 20.3, "50 eV": 27.2, "70 eV": 28.4, "100 eV": 27.3, "200 eV": 21.2, "500 eV": 12.2, "1000 eV": 7.36}, "its_peak": {"eV": 70, "Å²": 28.4}, "BEB_rate_coefficient_for_Maxwellian_electrons_m³_per_s": {"kT = 2 eV": {"value": 1.9e-15, "with_the_methods'_highest_and_lowest_ionisation_energies": [1.9e-15, 2.2e-15]}, "kT = 3 eV": {"value": 1e-14, "with_the_methods'_highest_and_lowest_ionisation_energies": [1e-14, 1.1e-14]}, "kT = 5 eV": {"value": 4.9e-14, "with_the_methods'_highest_and_lowest_ionisation_energies": [4.9e-14, 5.2e-14]}, "kT = 10 eV": {"value": 2.2e-13, "with_the_methods'_highest_and_lowest_ionisation_energies": [2.2e-13, 2.2e-13]}}, "on_G₀W₀'s_levels": {"G₀W₀_levels_[binding_eV,kinetic_eV,electrons,make-up]": [[7.1, 32.3, 2, "59% C 2p"], [7.3, 31.3, 2, "54% C 2p, 23% La 5d"], [8.1, 13.9, 2, "64% H 1s, 21% La 5d"], [11.7, 34.8, 8, "74% C 2p, 22% H 1s"], [13.1, 28.8, 4, "57% C 2p, 41% H 1s"], [13.5, 27.1, 4, "60% C 2p, 36% H 1s"], [13.8, 26.8, 4, "59% C 2p, 36% H 1s"], [14.9, 26.0, 6, "67% C 2p, 27% H 1s"], [15.2, 24.9, 6, "64% C 2p, 29% H 1s"], [17.6, 35.7, 4, "43% C 2p, 26% C 2s"], [22.2, 35.3, 8, "47% C 2s, 33% H 1s"], [24.0, 31.6, 4, "43% La 5p, 34% C 2s"], [25.0, 24.1, 2, "94% La 5p"], [25.5, 26.9, 4, "48% La 5p, 31% C 2s"], [43.2, 17.2, 2, "95% La 5s", "DFT's"], [279.2, 435.5, 16, "99% C 1s", "DFT's"]], "BEB_cross_section_Å²": {"8 eV": 0.482, "10 eV": 2.3, "12 eV": 4.02, "15 eV": 7.6, "20 eV": 14.7, "30 eV": 24.2, "50 eV": 31.3, "70 eV": 32.3, "100 eV": 30.7, "200 eV": 23.6, "500 eV": 13.5, "1000 eV": 8.1}, "its_peak": {"eV": 66, "Å²": 32.3}, "BEB_rate_coefficient_for_Maxwellian_electrons_m³_per_s": {"kT = 2 eV": 2.5e-15, "kT = 3 eV": 1.3e-14, "kT = 5 eV": 6.2e-14, "kT = 10 eV": 2.6e-13}, "agreement": "Its first level, at 7.07 eV, is 1% above ωB97M-V's vertical ionisation energy. Its peak is 14% above that on Hartree–Fock's levels, and its rate at kT = 3 eV is 29% above theirs."}, "in_ωB97M-V": {"dipole_moment_D": 3.14, "mean_polarisability_Å³": 24.7}, "atoms_in_ωB97X-D3(BJ)_Å": "La 0.000 0.000 0.000; H 1.183 0.561 1.749; C 0.754 -2.407 -1.396; C 1.100 -1.031 -1.945; C 0.083 -0.625 -3.007; C 2.540 -0.930 -2.421; H 0.531 -3.171 -2.167; H 1.551 -2.808 -0.746; H -0.192 -2.413 -0.779; H 0.314 0.363 -3.443; H -0.951 -0.552 -2.598; H 0.008 -1.346 -3.848; H 2.762 -1.603 -3.277; H 2.781 0.094 -2.754; H 3.253 -1.186 -1.618; C -1.838 2.298 0.793; C -1.936 1.435 -0.461; C -2.278 2.235 -1.709; C -2.878 0.263 -0.238; H -2.820 2.665 1.156; H -1.391 1.758 1.660; H -1.202 3.184 0.626; H -3.267 2.735 -1.645; H -2.298 1.599 -2.611; H -1.534 3.031 -1.891; H -3.133 -0.251 -1.180; H -2.456 -0.534 0.442; H -3.829 0.523 0.267", "run_times": ["ωB97X-D3(BJ) relaxations of a neutral species, with its vibrations, and its single points in four functionals and with spin–orbit coupling, and its ions at that structure, its Hartree–Fock orbitals and its dipole in small fields, in PySCF (28 atoms): 1,292 s on 16 vCPUs (AMD EPYC).", "ωB97X-D3(BJ) single points of a neutral and its cation, with the neutral's Hartree–Fock orbitals and G0W0 levels, in PySCF (28 atoms): 302 s on 16 vCPUs (AMD EPYC)."]}